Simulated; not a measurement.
{"material": "amorphous SiO₂/largely crystalline HfO₂ with an oxide layer of 75% Mg and 25% V", "family": "dipole layers between amorphous silica and largely crystalline hafnia", "design": {"dopant": "V", "codopant": "Mg", "share": 75}, "added_cations_1e14_per_cm2": {"Mg": 5.44, "V": 1.81}, "method": "Learned potentials made this structure. NEP89 quenched the two films, and PET-MAD relaxed them, and then, with every mass set to 25 u, melted the middle of the stack at 5000 K, held it at 3200 K for 4.5 ps, cooled it to 1400 K in 9 ps and then to 100 K, and relaxed it. r²SCAN at 500 eV (PAW, Γ point, dipole correction) then relaxed it for up to 12 steps, towards 0.12 eV/Å. Atoms tagged 0 stayed where the potentials put them, and those tagged 2 moved as one body. The undoped stacks' and crystalline oxides' values were calculated beforehand in the DFT code, with the same PAW files. A threshold shift is the vacuum step of a blank, which is the same stack with a layer of HfO₂, less this stack's.", "check_against_measurements": "This method missed its check: for six elements, differences between mean shifts were 0.32 V off, where 0.25 was allowed and predicting no change gives 0.44. That supports a large change's direction, and not its size. The other quantities are unchecked. No measured shift was compared for V.", "limits": "There is no silicon channel, gate metal or fixed charge, and the layer was put at the interface by hand. The potentials have no explicit long-range electrostatics. PET-MAD's energies favour large dipoles more than r²SCAN's do, so it probably exaggerates differences between layers. The slab's free faces can set its gap. The melt's height is fixed by an assumed volume for each oxide, which the added thickness mostly repeats.", "note": "This is one small glass. Its step scatters from glass to glass by 0.6 to 1.2 V, depending on the layer, so only the mean of many is a prediction. A state's shares are as the DFT code divides it among the atoms, and another division would give other shares.", "zero_of_the_shifts": "The blank only adds HfO₂ to HfO₂, which should shift nothing, yet its vacuum step lies 0.26 ± 0.05 V from that of the stack with no layer, for an unknown cause. So the zero of these shifts is unsure by about that much, and those from the blank were mostly more negative than the measured ones.", "threshold_shift_of_all_cells_V": {"mean": -0.298, "standard_error": 0.081, "cells": 127, "mean_from_the_stack_with_no_layer": -0.029}, "r2SCAN": {"vacuum_step_hafnia_less_silica_eV": -2.114, "slab_gap_eV": 2.4, "highest_filled_state_shares": {"O": 0.94, "Si": 0.02, "Hf": 0.02, "V": 0.01, "Mg": 0.01}, "lowest_empty_state_shares": {"O": 0.29, "Si": 0.02, "Hf": 0.0, "V": 0.69, "Mg": 0.01}, "threshold_shift_V": 0.686, "largest_force_left_eV_per_angstrom": 0.101, "dopants": {"Mg": {"effective_coordination_number": 4.13, "oxygen_bond_angstrom": 1.994, "share_of_its_oxygens_on_Si": 0.5, "share_of_its_oxygens_on_Hf": 0.46}, "V": {"effective_coordination_number": 3.7, "oxygen_bond_angstrom": 1.703, "share_of_its_oxygens_on_Si": 0.62, "share_of_its_oxygens_on_Hf": 0.0}}, "Si_O_Si_bridges": 41, "oxygens_on_one_Si": 15, "O_O_bonds": 0}, "structure_from_the_learned_potentials": {"cell_angstrom": [10.5, 10.5, 29.0], "elements": "O Si Si Si O O O Si O O O Si Si O Si O Si Si Si O Si O O Si O O O Si Si O O O O O Si O O Si O O Si O O O O Si O O Si O O O O Si O Si O O O Si Si O O Si O O O O O O O O O O O O O O O Hf O O O Hf O O O Hf O O Hf O Hf O O O O Hf O O O Hf O O Hf O O Hf Hf Hf O O O Hf O Hf O O O O O Hf Hf Hf Hf O O O Hf Hf O O Hf O O O Hf Hf Hf O Hf O O O O V O V Mg Mg O O O Mg O O Mg Mg O O Mg O O", "tags": "0011110000011011100100011010011000111010011111001101010011111000110111101221211111121212122121112112222112212112212122121212211112221222112122211111111111111111111", "positions_angstrom": [[3.377, 3.662, 6.082], [4.443, 4.417, 7.066], [7.012, 6.264, 9.342], [3.636, 1.057, 15.347], [8.061, 5.175, 13.472], [0.636, 3.287, 12.324], [4.053, 10.207, 8.53], [3.452, 9.07, 7.528], [10.32, 10.194, 5.895], [0.429, 7.787, 7.179], [9.6, 4.135, 7.393], [3.275, 0.443, 12.571], [4.706, 10.0, 10.046], [0.727, 4.237, 5.438], [6.895, 4.086, 13.537], [3.966, 0.519, 11.125], [0.636, 7.065, 11.27], [1.226, 7.245, 8.527], [0.24, 4.218, 8.512], [5.392, 4.71, 13.486], [5.361, 7.169, 7.01], [0.87, 9.965, 8.35], [9.397, 2.346, 5.405], [7.333, 9.644, 13.151], [0.647, 1.271, 10.285], [4.699, 8.564, 6.624], [7.677, 2.08, 10.032], [9.644, 3.925, 5.806], [10.428, 0.563, 9.025], [2.895, 9.346, 12.813], [9.017, 10.423, 9.573], [4.219, 6.012, 6.943], [7.773, 5.666, 8.038], [6.551, 6.678, 6.018], [0.938, 2.781, 10.83], [5.187, 2.674, 10.493], [10.378, 3.675, 9.952], [0.819, 9.331, 6.85], [2.092, 1.501, 12.81], [2.749, 7.837, 8.365], [1.814, 3.294, 6.285], [7.543, 7.15, 10.509], [0.529, 8.303, 12.397], [2.59, 10.493, 16.105], [7.062, 3.16, 12.222], [4.014, 5.074, 12.742], [6.019, 4.172, 6.673], [0.948, 5.666, 8.623], [7.681, 0.461, 10.314], [6.269, 10.38, 9.806], [9.992, 1.498, 7.772], [9.982, 6.052, 11.738], [1.41, 1.772, 5.874], [3.943, 3.614, 10.135], [2.364, 9.515, 6.399], [7.235, 5.285, 6.528], [3.974, 6.71, 12.844], [2.494, 3.06, 10.457], [0.457, 7.837, 9.83], [1.8, 2.935, 13.723], [6.713, 3.229, 10.648], [4.112, 3.984, 8.59], [5.928, 7.349, 8.538], [10.37, 1.303, 6.191], [6.712, 4.741, 10.041], [0.526, 3.45, 14.65], [1.483, 3.366, 7.883], [7.761, 0.061, 11.9], [4.475, 8.559, 10.657], [2.051, 6.386, 11.16], [4.192, 4.965, 11.078], [8.346, 4.826, 5.412], [7.221, 0.014, 14.479], [3.48, 5.418, 21.778], [10.479, 0.167, 21.775], [8.898, 1.248, 16.252], [6.978, 7.945, 21.588], [5.254, 1.572, 19.955], [5.223, 4.072, 19.762], [3.74, 8.165, 19.514], [8.807, 1.525, 19.823], [3.42, 1.84, 17.997], [5.008, 1.0, 16.243], [10.48, 3.944, 23.164], [1.779, 7.206, 19.691], [8.728, 2.65, 23.535], [8.379, 8.386, 13.336], [1.729, 1.281, 22.057], [1.68, 1.654, 19.936], [5.228, 7.903, 23.543], [3.48, 3.943, 23.16], [7.0, 1.227, 17.939], [5.231, 1.28, 22.058], [10.322, 6.651, 18.034], [3.817, 6.964, 17.968], [10.0, 4.127, 17.594], [3.478, 2.692, 21.574], [9.04, 0.465, 18.115], [1.613, 4.266, 19.469], [1.733, 5.09, 23.594], [3.479, 0.165, 21.772], [8.729, 6.536, 22.075], [1.728, 2.65, 23.528], [8.675, 4.071, 19.81], [1.968, 5.928, 17.853], [8.73, 10.347, 23.591], [10.48, 5.42, 21.782], [6.975, 8.018, 19.464], [10.478, 9.2, 23.17], [1.88, 0.578, 17.999], [5.314, 6.725, 19.992], [5.229, 2.649, 23.53], [10.472, 2.696, 21.576], [8.638, 5.388, 18.309], [5.23, 5.089, 23.593], [10.353, 8.05, 19.381], [10.47, 7.947, 21.589], [8.727, 7.904, 23.55], [3.022, 9.83, 18.921], [6.978, 2.693, 21.575], [0.306, 9.705, 18.292], [8.729, 1.283, 22.06], [6.899, 2.767, 19.441], [5.232, 6.532, 22.071], [6.981, 3.942, 23.163], [10.24, 6.584, 14.394], [8.502, 9.192, 18.975], [6.917, 4.158, 17.869], [6.952, 1.45, 15.758], [3.479, 9.198, 23.167], [6.981, 5.418, 21.78], [1.73, 10.346, 23.588], [0.012, 3.08, 19.459], [5.228, 10.345, 23.589], [1.727, 7.904, 23.542], [8.731, 5.091, 23.595], [5.281, 5.436, 18.31], [3.372, 3.107, 19.47], [6.98, 9.198, 23.169], [1.883, 6.782, 16.218], [1.73, 6.533, 22.072], [6.98, 0.165, 21.775], [3.477, 7.943, 21.586], [8.711, 6.782, 19.972], [2.766, 2.389, 15.075], [4.275, 8.362, 13.311], [2.804, 4.206, 13.275], [10.139, 8.13, 13.881], [10.109, 4.795, 13.312], [4.996, 0.498, 18.291], [0.206, 1.76, 17.87], [7.003, 3.17, 14.869], [6.983, 6.708, 17.93], [8.19, 6.65, 12.185], [4.073, 8.336, 14.922], [5.909, 8.853, 12.95], [10.189, 2.778, 16.194], [2.151, 8.574, 15.593], [0.313, 9.127, 15.022], [4.26, 0.634, 13.872], [3.702, 6.902, 10.462], [5.49, 9.219, 19.052], [3.543, 4.509, 17.838]]}, "structure_after_r2SCAN": {"cell_angstrom": [10.5, 10.5, 29.0], "elements": "O Si Si Si O O O Si O O O Si Si O Si O Si Si Si O Si O O Si O O O Si Si O O O O O Si O O Si O O Si O O O O Si O O Si O O O O Si O Si O O O Si Si O O Si O O O O O O O O O O O O O O O Hf O O O Hf O O O Hf O O Hf O Hf O O O O Hf O O O Hf O O Hf O O Hf Hf Hf O O O Hf O Hf O O O O O Hf Hf Hf Hf O O O Hf Hf O O Hf O O O Hf Hf Hf O Hf O O O O V O V Mg Mg O O O Mg O O Mg Mg O O Mg O O", "tags": "0011110000011011100100011010011000111010011111001101010011111000110111101221211111121212122121112112222112212112212122121212211112221222112122211111111111111111111", "positions_angstrom": [[3.377, 3.662, 6.082], [4.443, 4.417, 7.066], [7.053, 6.309, 9.33], [4.011, 1.449, 15.321], [8.205, 5.427, 13.41], [0.74, 3.34, 12.329], [4.053, 10.207, 8.53], [3.452, 9.07, 7.528], [10.32, 10.194, 5.895], [0.429, 7.787, 7.179], [9.6, 4.135, 7.393], [3.463, 0.617, 12.666], [4.716, 10.075, 10.066], [0.727, 4.237, 5.438], [7.1, 4.281, 13.435], [3.975, 0.595, 11.144], [0.809, 7.194, 11.239], [1.226, 7.245, 8.527], [0.24, 4.218, 8.512], [5.558, 4.794, 13.392], [5.361, 7.169, 7.01], [0.87, 9.965, 8.35], [9.397, 2.346, 5.405], [7.59, 9.868, 13.154], [0.665, 1.296, 10.28], [4.699, 8.564, 6.624], [7.677, 2.175, 9.926], [9.644, 3.925, 5.806], [10.428, 0.563, 9.025], [3.158, 9.552, 13.146], [9.008, 10.453, 9.566], [4.219, 6.012, 6.943], [7.773, 5.666, 8.038], [6.551, 6.678, 6.018], [0.982, 2.808, 10.827], [5.236, 2.774, 10.604], [10.4, 3.694, 9.968], [0.819, 9.331, 6.85], [2.23, 1.605, 12.944], [2.749, 7.837, 8.365], [1.814, 3.294, 6.285], [7.644, 7.215, 10.45], [0.844, 8.429, 12.363], [3.062, 10.852, 16.16], [7.305, 3.324, 12.15], [4.182, 5.21, 12.664], [6.019, 4.172, 6.673], [0.948, 5.666, 8.623], [7.7, 0.576, 10.284], [6.276, 10.468, 9.838], [9.992, 1.498, 7.772], [10.148, 6.224, 11.755], [1.41, 1.772, 5.874], [3.986, 3.678, 10.15], [2.364, 9.515, 6.399], [7.235, 5.285, 6.528], [4.158, 6.835, 12.812], [2.546, 3.093, 10.473], [0.468, 7.893, 9.805], [1.968, 3.12, 13.703], [6.776, 3.324, 10.626], [4.112, 3.984, 8.59], [5.928, 7.349, 8.538], [10.37, 1.303, 6.191], [6.705, 4.825, 10.028], [0.768, 3.795, 14.614], [1.483, 3.366, 7.883], [7.867, 0.317, 11.89], [4.528, 8.661, 10.769], [2.202, 6.502, 11.036], [4.275, 5.076, 11.007], [8.346, 4.826, 5.412], [7.538, 0.214, 14.51], [3.973, 6.219, 21.782], [10.972, 0.968, 21.779], [9.335, 1.691, 16.234], [7.471, 8.746, 21.592], [5.723, 2.331, 19.951], [5.707, 4.818, 19.758], [4.201, 8.904, 19.511], [9.272, 2.284, 19.832], [3.888, 2.517, 17.965], [5.402, 1.48, 16.197], [10.973, 4.745, 23.167], [2.264, 7.925, 19.748], [9.221, 3.451, 23.539], [8.682, 8.643, 13.259], [2.222, 2.082, 22.061], [2.158, 2.414, 19.928], [5.721, 8.704, 23.547], [3.973, 4.744, 23.164], [7.452, 1.921, 17.932], [5.724, 2.081, 22.061], [10.836, 7.323, 18.076], [4.261, 7.699, 17.964], [10.386, 4.759, 17.581], [3.971, 3.492, 21.578], [9.506, 1.143, 18.16], [2.078, 4.986, 19.399], [2.226, 5.891, 23.598], [3.972, 0.966, 21.776], [9.222, 7.337, 22.079], [2.221, 3.451, 23.532], [9.164, 4.833, 19.832], [2.466, 6.625, 17.861], [9.222, 11.148, 23.595], [10.973, 6.221, 21.786], [7.442, 8.748, 19.464], [10.971, 10.001, 23.174], [2.355, 1.23, 17.966], [5.784, 7.479, 19.992], [5.722, 3.45, 23.533], [10.965, 3.496, 21.58], [9.118, 6.108, 18.311], [5.723, 5.89, 23.597], [10.844, 8.748, 19.401], [10.963, 8.748, 21.592], [9.22, 8.705, 23.554], [3.448, 10.597, 19.066], [7.471, 3.494, 21.579], [0.778, 10.393, 18.321], [9.222, 2.084, 22.064], [7.379, 3.508, 19.424], [5.724, 7.333, 22.075], [7.474, 4.743, 23.167], [10.464, 6.807, 14.418], [8.983, 9.912, 19.029], [7.396, 4.887, 17.879], [7.375, 1.744, 15.721], [3.972, 9.999, 23.17], [7.474, 6.219, 21.784], [2.223, 11.146, 23.592], [0.484, 3.795, 19.437], [5.721, 11.146, 23.593], [2.22, 8.705, 23.546], [9.224, 5.892, 23.599], [5.76, 6.17, 18.304], [3.852, 3.812, 19.433], [7.472, 9.999, 23.173], [2.316, 7.292, 16.152], [2.222, 7.334, 22.075], [7.473, 0.966, 21.779], [3.97, 8.744, 21.59], [9.188, 7.531, 19.98], [2.983, 2.681, 15.096], [4.593, 8.465, 13.277], [2.966, 4.342, 13.171], [10.436, 8.341, 13.846], [10.277, 4.988, 13.274], [5.466, 1.226, 18.311], [0.663, 2.417, 17.872], [7.313, 3.395, 14.776], [7.468, 7.444, 17.944], [8.374, 6.903, 12.132], [4.583, 8.412, 14.89], [6.195, 9.036, 12.892], [10.505, 3.351, 16.233], [2.572, 9.025, 15.361], [0.642, 9.382, 14.922], [4.566, 1.01, 13.828], [3.839, 7.0, 10.299], [5.954, 9.941, 19.018], [4.048, 5.208, 17.837]]}, "run_times": ["melt and quench of 2 cells with the learned potential PET-MAD, 64 runs (163 atoms): 3,228 to 6,364 s each on 4 vCPUs (AMD EPYC, Intel Xeon).", "r²SCAN relaxation, 128 runs (163 atoms): 107 to 753 s each on 16 vCPUs (AMD EPYC, Intel Xeon).", "HSE06 single point, 4 runs (163 atoms): 547 to 902 s each on 16 vCPUs (AMD EPYC, Intel Xeon)."]}